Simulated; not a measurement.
{"formula": "Ca6AsP2Br3", "space_group": "C2/m", "property": "spin–orbit splittings at the band edges", "method": {"name": "r²SCAN with spin–orbit coupling", "program": "dft", "known_error": "In our tests on 11 semiconductors with no atom heavier than tellurium, r²SCAN's split-off energies were typically 5% under the measured ones (in Carrier and Wei, arXiv:cond-mat/0403409), while its gaps are usually too narrow, and its spin splittings have had only one test against measurement (Sakano et al., arXiv:1205.3005)."}, "notes": ["The bands, and so the gap, were made self-consistent with spin–orbit coupling, with no atom moved.", "The crystal has an inversion, which with time reversal keeps every level twofold, so no band's spins are split.", "Coordinates of k are in the reciprocal axes of the conventional cell.", "The remaining notes are on the crystal's structure and ground state.", "The gap in r²SCAN+rVV10 is typically 20 to 30% too narrow, by our tests."], "structure": {"cell": {"a": 7.335, "b": 12.704, "c": 7.38, "beta": 109.33}, "sites": [["Ca", "4i", 0.2694, 0, 0.793], ["Ca", "8j", 0.2381, 0.1692, 0.2068], ["As", "2a", 0, 0, 0], ["P", "4g", 0, 0.3334, 0], ["Br", "2d", 0, 0.5, 0.5], ["Br", "4h", 0, 0.1673, 0.5]], "relaxed_in": "r²SCAN+rVV10", "starting_structure": "a calculated one from the Alexandria database"}, "values": {"r²SCAN_gap_without_the_coupling_eV": 1.81, "r²SCAN_gap_with_the_coupling_eV": 1.77, "valence_top_at": "Γ", "conduction_bottom_at": "zone-boundary point k = (0.5, 0.5, −0.5)", "valence_spin_splitting_meV": 0, "valence_spin_splitting_coefficient_α_eV_Å": 0, "conduction_spin_splitting_meV": 0, "conduction_spin_splitting_coefficient_α_eV_Å": 0}, "ground_state": {"method": "r²SCAN+rVV10", "program": "dft", "energy_above_hull_meV_per_atom": 4, "magnetic_order": "none"}, "notes_on_the_results": {"notes": ["Without the coupling, neither edge is a threefold level that lies clear of the other bands, so no split-off energy is given."]}, "run_times": {"this_property": ["r²SCAN single point, 2 runs (12 atoms): 11 s (3×3×3 k-mesh) and 25 s (5×5×5 k-mesh) on 4 vCPUs (Intel Xeon).", "r²SCAN single point with band energies (12 atoms, 3×3×3 k-mesh, bands at 79 k-points): 13 s on 16 vCPUs (Intel Xeon).", "r²SCAN single point with band energies (12 atoms, 3×3×3 k-mesh, bands at 47 k-points): 18 s on 4 vCPUs (Intel Xeon).", "r²SCAN+SOC single point with band energies (12 atoms, 3×3×3 k-mesh, with a search for the band edges over many further k-points): 12 s on 16 vCPUs (Intel Xeon).", "Together these used 10 vCPU-minutes."]}}